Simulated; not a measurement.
{"formula": "NaSnS2", "space_group": "R-3m", "property": "Mössbauer parameters", "of": {"nucleus": "119Sn"}, "method": {"name": "r²SCAN", "program": "dft", "known_error": "In our tests its isomer shifts missed 27 measured ones by 0.12 mm/s on average, and its splittings were typically a quarter off, and too large for tin(II)."}, "notes": ["The parameters are for atoms at rest. Velocities are for the γ ray of 23.87 keV. The splitting has the sign of eQVzz, for the excited level's tabulated quadrupole moment Q of −132 mb (Stone, IAEA, INDC(NDS)-0833, 2021).", "The isomer shift is against CaSnO₃ or SnO₂, from the density at the nucleus by a straight line that is fitted to the measured shifts of 27 sites. How well it ranks similar crystals hasn't been tested.", "Spin–orbit coupling is left out, which can move the gradients at and beside Sn. In our tests it moved some heavy elements' by next to nothing, and Bi's in Bi₂Se₃ by over half."], "values": {"sites": {"Sn": {"isomer_shift_mm_per_s": 2.77, "quadrupole_splitting_mm_per_s": -0.1, "Vzz_1e21_V_per_m2": 1.17, "asymmetry": 0, "Vzz_axis": "along c"}}}, "structure": {"cell": {"a": 3.872, "c": 20.317}, "sites": [["Na", "3a", 0, 0, 0], ["Sn", "3b", 0, 0, 0.5], ["S", "6c", 0, 0, 0.2435]], "relaxed_in": "r²SCAN", "starting_structure": "a calculated one from the Materials Project"}, "ground_state": {"method": "r²SCAN", "program": "dft", "energy_above_hull_meV_per_atom": 90, "magnetic_order": "none"}, "notes_on_the_results": {"notes": ["By Löwdin's projections, Sn's valence shell holds 1.58 s and 1.78 p electrons, of which the p orbital along the axis of Vzz holds 0.60 electrons, and the two across it 0.59 each on average. These counts move charge from anions to cations, so they compare only between sites with like neighbours, and to about 0.03 electron. In our tests an imbalance of under 0.2 electron followed the gradient poorly. In a few test crystals an s electron was worth about +3.6 mm/s of shift, and a p electron −0.4."]}, "run_times": {"this_property": ["r²SCAN single point with electric field gradients (4 atoms, 13,500 k-points): 15 s on 16 vCPUs (AMD EPYC).", "r²SCAN single point with electric field gradients (4 atoms, 4,624 k-points): 25 s on 4 vCPUs (AMD EPYC).", "r²SCAN single point (4 atoms, 2,916 k-points): 18 s on 4 vCPUs (AMD EPYC).", "Together these used 6.9 vCPU-minutes."]}}